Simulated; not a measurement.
{"formula": "RbTlCuCl5", "space_group": "C2/c", "property": "relaxed structure and formation energy", "method": {"name": "r²SCAN+rVV10", "program": "our DFT code"}, "notes": ["A learned potential took the relaxation's first steps, and DFT finished it. No distortion of lower symmetry was looked for, except any that an order of spins or orbitals brings, so the crystal may be unstable against one.", "The values with spin–orbit coupling rest on a further run, with no atom moved. All the others leave it out. In our tests on six compounds, our DFT code and VASP differed by 0.01 eV per atom on average in the coupling's effect on the formation energy.", "The hull is built from a list of measured and predicted phases of these elements, in the same method. Most of those were relaxed by a learned potential and then loosely by DFT, which in a few left the potential's cell as it was.", "In our tests the cohesive energies of 22 transition metals missed by 0.4 eV per atom on average, and a compound carries its elements' errors in proportion.", "Without spin–orbit coupling, which lowers free atoms of Tl, Pb, Bi and Po, the cohesive energy is too high.", "A label such as Cl1 counts that element's sites, in the structure's order.", "The formation energy is relative to bcc Rb, hcp Tl, fcc Cu and Cl₂ molecules.", "Our list of phases has no other structure of this formula, so none was compared.", "r²SCAN binds monovalent Cu in halides too weakly against divalent Cu and the metal, by 0.3 to 0.5 eV for each Cu atom in our tests against measurement. So it makes the real CuCl, CuBr and CuI unstable, and halides with less Cu too stable.", "r²SCAN+rVV10 puts Cu's and Ag's filled d levels too high, so such a compound's gap is typically 1 to 2 eV too narrow, and can close."], "caution": "Some of these results are doubtful; see the notes after them.", "structure": {"cell": {"a": 8.606, "b": 11.616, "c": 9.769, "beta": 112.43}, "sites": [["Rb", "4e", 0, 0.3534, 0.25], ["Tl", "4a", 0, 0, 0], ["Cu", "4e", 0, 0.6939, 0.25], ["Cl", "4e", 0, 0.079, 0.25], ["Cl", "8f", 0.1075, 0.2103, 0.6049], ["Cl", "8f", 0.188, 0.4214, 0.931]], "relaxed_in": "r²SCAN+rVV10", "before_relaxation": {"source": "a calculated one from the Alexandria database", "space_group": "C2/c", "cell": {"a": 8.924, "b": 11.952, "c": 10.144, "beta": 113.93}, "sites": [["Rb", "4e", 0, 0.343, 0.25], ["Tl", "4a", 0, 0, 0], ["Cu", "4e", 0, 0.6926, 0.25], ["Cl", "4e", 0, 0.0719, 0.25], ["Cl", "8f", 0.0977, 0.2112, 0.6059], ["Cl", "8f", 0.1861, 0.4276, 0.9158]]}}, "values": {"formation_energy_eV_per_atom": -1.24, "energy_above_hull_meV_per_atom": 67, "cohesive_energy_eV_per_atom": 2.97, "band_gap_eV": 0.24, "gap_is_direct": false, "least_direct_gap_eV": 0.3, "density_g_per_cm3": 3.9, "volume_Å3_per_atom": 28.21, "magnetic_order": "none", "formation_energy_with_spin_orbit_eV_per_atom": -1.227, "band_gap_with_spin_orbit_eV": 0.23, "least_direct_gap_with_spin_orbit_eV": 0.3, "dimensions_of_bonding": 3, "is_polar": false, "nearest_neighbours_Å": {"Cu–Cl": 2.26, "Tl–Cl": 2.61, "Rb–Cl": 3.19}, "neighbours": {"Rb": "9 Cl (5 at 3.19 to 3.23, 2 at 3.63 and 2 at 4.10 Å) and 1 Cu at 3.95 Å [4 more Cl at 4.91 to 5.04 Å]", "Tl": "6 Cl (2 at 2.61 and 4 at 2.67 Å) [TlCl₆ octahedron, angles 85 to 95°]", "Cu": "4 Cl (2 at 2.26 and 2 at 2.31 Å) [CuCl₄ tetrahedron, angles 98 to 121°]", "Cl1": "2 Tl at 2.61 Å (139° apart) and 1 Rb at 3.19 Å", "Cl2": "1 Cu at 2.26 Å, 1 Tl at 2.67 Å (Cu–Cl–Tl 122°) and 2 Rb at 3.21 and 3.63 Å", "Cl3": "1 Cu at 2.31 Å, 1 Tl at 2.67 Å (Cu–Cl–Tl 137°) and 2 Rb at 3.23 and 4.10 Å"}, "lowest_mixture_of_other_formulas": [{"formula": "RbCuCl3", "space_group": "I4/mcm", "share_of_atoms": 0.312, "formation_energy_eV_per_atom": -1.451, "structure_is_from": "the Materials Project"}, {"formula": "Rb3Tl2Cl9", "space_group": "R-3c", "share_of_atoms": 0.292, "formation_energy_eV_per_atom": -1.59, "structure_is_by_analogy": true}, {"formula": "Tl2Cl3", "space_group": "Pnma", "share_of_atoms": 0.208, "formation_energy_eV_per_atom": -1.147, "structure_is_from": "the Materials Project"}, {"formula": "CuCl2", "space_group": "C2/m", "share_of_atoms": 0.188, "formation_energy_eV_per_atom": -0.804, "structure_is_from": "the Materials Project"}], "energy_above_that_mixture_meV_per_atom": 67}, "notes_on_the_results": {"notes": ["With a gap as narrow as this crystal's, r²SCAN+rVV10 can put the wrong valley lowest, as it does in Ge.", "Through its 6 Cl, Tl shares corners with 2 Tl (Tl–Cl–Tl 139°) and 4 Cu. Through its 4 Cl, Cu shares corners with 4 Tl. That count leaves out Rb.", "No lower state came from starting with parallel or opposed spins.", "The band gap is indirect, from a point near k = (0.14, 0.05, 0.11) to Γ. At their nearest, the two edges' k-points lie 0.16 Å⁻¹ apart. The least direct gap lies at a point near k = (0.04, 0, 0.03). Here k is in the reciprocal axes of the conventional cell.", "Spin–orbit coupling changes the gap by at most a third, and on average narrows the direct gaps by under a third of the least one, so the bands are taken not to be inverted by it."], "on_the_method": {"known_error": "On compounds with a large volume per atom in our tests, it missed measured formation enthalpies by 0.06 eV per atom and volumes by 1.7% on average. Its competing phases and elements may have used any of our builds. Put on one zero, their energies agreed within 0.13 meV per atom in nine of ten, but about one magnetic run in fifty ended in another state."}}, "run_times": {"relaxation_and_ground_state": ["The learned potential PET-MAD, first guess at the structure, which DFT may not use (16 atoms): 13 s on 4 vCPUs (Intel Xeon).", "Our DFT code, r²SCAN+rVV10 single point, 5 runs (16 atoms): from 8 s (30 k-points, spin-polarised, light settings) to 17 s (100 k-points) on 16 vCPUs, summing to 59 s.", "Our DFT code, r²SCAN+rVV10 single point, 2 runs (16 atoms, 30 k-points): 14 s (light settings) and 15 s on 4 vCPUs (Intel Xeon).", "Our DFT code, r²SCAN+rVV10 relaxation (16 atoms, 45 k-points, 6 steps): 21 s on 16 vCPUs (Intel Xeon).", "Our DFT code, r²SCAN+rVV10 single point with band energies, 3 runs (16 atoms, 48 k-points): from 7 s (bands at 15 k-points) to 26 s (bands at 117 k-points) on 16 vCPUs (Intel Xeon), summing to 42 s.", "Our DFT code, r²SCAN+rVV10+SOC single point with band energies, 2 runs (16 atoms, 30 k-points): 28 s (bands at 13 k-points) and 37 s (with a search for the band edges over many further k-points) on 16 vCPUs (Intel Xeon).", "Together these used 53 vCPU-minutes."]}}